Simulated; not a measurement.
{"subject": "a clean grain boundary", "material": "Mo (bcc)", "boundary": "Σ11 (110)/(-7 -7 12)[1-10] asymmetric tilt boundary", "method": "Plane-wave PAW DFT in our DFT code, at 0 K, without vibrations or spin–orbit coupling. The cell is a periodic bicrystal of 140 atoms, with two equivalent boundaries about 14 Å apart. r²SCAN relaxed its atoms (to 0.01 eV/Å, from a shaken start in place of the program's test for saddles) and its third vector, with the other two held at r²SCAN's bulk lattice. The boundary's energy is the bicrystal's excess over the perfect crystal, on the same k-points in the plane. The work of separation is the energy to part one boundary into two faces in the same repeat, so it has no plastic work and no larger reconstruction. The faces are as the cut leaves them, and may keep part of the boundary. r²SCAN relaxed the faces on a coarser mesh, and their energy is on the bicrystal's. The values in PBEsol and RPBE are single points on r²SCAN's structures, scaled evenly to each method's own bulk volume. The bicrystal's mesh has 48 k-points, a Gaussian smearing of 0.15 eV is extrapolated to none, and the smooth cutoff's middle is 450 eV in r²SCAN, 450 eV in PBEsol and 450 eV in RPBE. The search for lower electronic states was on for these energies.", "search": "Potentials only proposed the structures. 2,102 trials, many with annealing, varied the grains' slide and the boundary's number of atoms, in one coincidence cell alone. Most ran on the learned potential NEP89, and the learned potential PET-MAD ranked the best. The first two searches, which were independent, ended on the same energy. r²SCAN relaxed 4 candidates, and this is the lowest that ended soundly, or the simplest within 0.003 J/m² plus 0.7% of it. The cut is the weakest that the potential found among 97 flat and wavy ones, with the two weakest compared in r²SCAN.", "lab_check": "This sort missed its lab check, of clean boundaries in metals. The median of three of our higher-energy boundaries stood for a polycrystal. The energies were measured hot, and ours are at 0 K. Works of separation are unchecked.", "our_tests": "These are of samples from all our crystals. Of 62 boundaries searched again, about three times as long and from other seeds, 4 fell by 3 to 5% in energy and no other by over 1%. In 30, grains 1.7 times as thick changed the energy by 1.3% on average (at most 6.5%), and the excess volume by 0.03 Å (10% of its mean). Relaxing 13 again, with no symmetry and the program's own tolerances and test for saddles, left 12 within 0.5%, while one grain of the other transformed. On six, VASP's r²SCAN was within 3% of our DFT code's in the work of separation, and in the energy within 4%, or 0.003 J/m² for a twin of 0.02.", "geometry": {"disorientation_deg": 50.5, "lower_grain's_directions": {"x": "[1-10]", "y": "[00-1]"}, "r²SCAN_lattice_constants_A": [3.151, 3.151, 3.151], "in_series": ["the misorientation of the (113) twin, on other planes through [1-10], at 64.8° (the plane's inclination to (113))"]}, "boundary_energy_J_m2": {"r²SCAN": 2.132, "PBEsol": 2.077, "RPBE": 1.903}, "work_of_separation_J_m2": {"r²SCAN": 4.12, "PBEsol": 4.4, "RPBE": 3.55}, "agreement": "The methods agree on the sign of the boundary's energy, and span 11% of r²SCAN's value. The methods agree on the sign of the work of separation, and span 21% of r²SCAN's value.", "r²SCAN_plain_faces": {"about": "r²SCAN relaxed the perfect crystal's slab, 14 Å thick or more and in its smallest repeat, at the flat cut on this plane that the potential found weakest. Where the grains' planes differ, it's the mean of their two slabs. The work to those faces is the work of that cleaving less the boundary's energy.", "work_of_cleaving_the_perfect_crystal_J_m2": 6.21, "work_of_separation_to_those_faces_J_m2": 4.08}, "r²SCAN_form": {"about": "A bond joins atoms within 3.8 Å. An atom is disturbed if its nearest shells, of twelve or more atoms, lie, as a root mean square, over a tenth of the shortest bond from their places in either grain. A hole's radius is the distance from its middle to the nearest nucleus. Counts are for one boundary.", "excess_volume_A3_per_A2": 0.25, "repeat_in_coincidence_cells": 1, "repeat's_area_A2": 77.2, "the_boundary's_plane_is": "no mirror or glide plane", "disturbed_atoms_per_nm2": 31.1, "net_bonds_missing_per_nm2": 13.0, "bonds_cut_in_separation_per_nm2": 49.2, "shortest_distances_A": {"bicrystal": {"Mo–Mo": 2.4}, "bulk": {"Mo–Mo": 2.73}}, "roomiest_hole's_radius_A": {"bicrystal": 2.14, "bulk": 1.76}}, "r²SCAN_sites": {"about": "The 12 most disturbed of the boundary's unlike sites, and then the bulk's.", "columns": ["element", "height_over_the_boundary_A", "in_each_repeat", "bonds", "shortest_bond_A", "mean_bond_A", "voronoi_volume_A3", "bader_charge_e"], "rows": [["Mo", 0.4, 1, 11, 2.4, 2.78, 15.3, -0.14], ["Mo", 0.49, 1, 12, 2.59, 2.82, 15.5, -0.1], ["Mo", -1.4, 1, 12, 2.53, 2.88, 16.0, -0.19], ["Mo", 0.58, 1, 12, 2.58, 2.84, 15.8, -0.11], ["Mo", 1.39, 1, 13, 2.59, 2.94, 15.7, -0.15], ["Mo", -1.22, 1, 16, 2.68, 3.15, 18.5, 0.11], ["Mo", 0.72, 1, 12, 2.54, 2.86, 16.0, -0.1], ["Mo", -1.06, 1, 16, 2.69, 3.13, 18.7, 0.13], ["Mo", 1.11, 1, 13, 2.53, 3.03, 17.5, -0.04], ["Mo", -1.47, 1, 12, 2.5, 2.83, 15.4, -0.13], ["Mo", -1.39, 1, 14, 2.66, 2.99, 17.1, 0.08], ["Mo", 1.52, 1, 14, 2.62, 2.97, 16.4, 0.04], ["Mo", "bulk", null, 14, 2.73, 2.91, 15.6, 0.0]]}, "r²SCAN_other_forms": [{"repeat_in_coincidence_cells": 1, "boundary_energy_J_m2": 2.298, "excess_volume_A3_per_A2": 0.21}, {"repeat_in_coincidence_cells": 1, "boundary_energy_J_m2": 2.33, "excess_volume_A3_per_A2": 0.25}], "r²SCAN_structure": {"about": "The relaxed bicrystal, in Cartesian Å. One boundary lies at z = 14.43, and the other at about 0.", "cell": [[4.456, 0.0, 0.0], [2.228, 17.329, 0.0], [-2.228, -7.891, 28.858]], "atoms": ["Mo 2.23 8.15 0.06", "Mo 2.23 13.41 1.52", "Mo 2.23 10.28 1.69", "Mo 2.23 16.56 1.72", "Mo 4.46 2.34 1.84", "Mo 4.46 8.71 1.85", "Mo 4.46 11.94 1.86", "Mo 4.46 5.44 1.89", "Mo 4.46 15.06 1.93", "Mo 2.23 0.81 2.01", "Mo 2.23 3.89 2.09", "Mo 2.23 6.98 2.16", "Mo 2.23 11.84 3.99", "Mo 4.46 13.40 4.00", "Mo 4.46 10.25 4.02", "Mo 2.23 14.97 4.02", "Mo 2.23 -0.78 4.08", "Mo 2.23 8.70 4.11", "Mo 0.00 0.78 4.13", "Mo 2.23 2.35 4.17", "Mo 4.46 7.09 4.18", "Mo 4.46 3.93 4.21", "Mo 2.23 5.50 4.22", "Mo 2.23 13.39 6.22", "Mo 4.46 11.82 6.24", "Mo 2.23 10.25 6.27", "Mo 4.46 14.97 6.28", "Mo 0.00 -0.79 6.30", "Mo 4.46 8.67 6.32", "Mo 2.23 0.79 6.37", "Mo 4.46 2.36 6.38", "Mo 2.23 7.09 6.40", "Mo 4.46 5.51 6.41", "Mo 2.23 3.94 6.43", "Mo 4.46 13.39 8.46", "Mo 2.23 11.82 8.48", "Mo 4.46 10.24 8.49", "Mo 2.23 14.97 8.51", "Mo 2.23 -0.79 8.52", "Mo 2.23 8.66 8.57", "Mo 0.00 0.79 8.59", "Mo 2.23 2.36 8.61", "Mo 4.46 7.08 8.62", "Mo 2.23 5.51 8.65", "Mo 4.46 3.94 8.67", "Mo 4.46 11.83 10.67", "Mo 2.23 13.40 10.68", "Mo 2.23 10.24 10.71", "Mo 2.23 -2.35 10.72", "Mo 0.00 -0.78 10.76", "Mo 4.46 8.63 10.78", "Mo 2.23 0.78 10.81", "Mo 0.00 2.36 10.86", "Mo 2.23 7.08 10.87", "Mo 2.23 3.93 10.89", "Mo 4.46 5.49 10.90", "Mo 4.46 10.35 12.73", "Mo 4.46 13.44 12.80", "Mo 2.23 -0.81 12.88", "Mo 2.23 2.27 12.96", "Mo 2.23 11.89 13.00", "Mo 2.23 5.39 13.03", "Mo 2.23 8.61 13.04", "Mo 0.00 -2.34 13.05", "Mo 0.00 0.77 13.17", "Mo 4.46 7.04 13.20", "Mo 0.00 3.92 13.37", "Mo 4.46 9.17 14.83", "Mo 4.46 11.95 14.92", "Mo 2.23 -2.52 15.01", "Mo 2.23 0.33 15.15", "Mo 2.23 3.08 15.32", "Mo 2.23 5.70 15.54", "Mo 2.23 8.30 15.82", "Mo 2.23 11.02 15.95", "Mo 0.00 -3.54 16.00", "Mo 0.00 -0.76 16.16", "Mo 0.00 1.99 16.39", "Mo 0.00 4.67 16.65", "Mo 4.46 7.31 16.99", "Mo 4.46 10.06 17.28", "Mo 2.23 -4.53 17.36", "Mo 2.23 -1.79 17.48", "Mo 2.23 0.95 17.66", "Mo 2.23 3.66 17.90", "Mo 2.23 6.34 18.17", "Mo 2.23 9.07 18.42", "Mo 2.23 11.82 18.56", "Mo 0.00 -2.78 18.68", "Mo 0.00 -0.06 18.85", "Mo 0.00 2.67 19.07", "Mo 0.00 5.36 19.36", "Mo 4.46 8.06 19.62", "Mo 4.46 10.80 19.81", "Mo 2.23 -3.80 19.95", "Mo 2.23 -1.08 20.10", "Mo 2.23 1.64 20.30", "Mo 2.23 4.36 20.55", "Mo 2.23 7.08 20.81", "Mo 2.23 9.80 21.02", "Mo 0.00 -4.80 21.18", "Mo 0.00 -2.07 21.32", "Mo 0.00 0.65 21.50", "Mo 0.00 3.36 21.74", "Mo 0.00 6.08 22.01", "Mo 4.46 8.79 22.25", "Mo 2.23 -5.82 22.43", "Mo 2.23 -3.10 22.57", "Mo 2.23 -0.37 22.73", "Mo 2.23 2.36 22.94", "Mo 2.23 5.08 23.19", "Mo 2.23 7.80 23.44", "Mo 2.23 10.52 23.65", "Mo 0.00 -4.09 23.79", "Mo 0.00 -1.36 23.94", "Mo 0.00 1.38 24.13", "Mo 0.00 4.08 24.39", "Mo 0.00 6.77 24.68", "Mo 4.46 9.50 24.90", "Mo 2.23 -5.11 25.07", "Mo 2.23 -2.38 25.19", "Mo 2.23 0.37 25.33", "Mo 2.23 3.10 25.58", "Mo 2.23 5.78 25.85", "Mo 2.23 8.49 26.08", "Mo 0.00 -6.10 26.27", "Mo 0.00 -3.36 26.39", "Mo 0.00 -0.62 26.47", "Mo 0.00 2.13 26.76", "Mo 0.00 4.76 27.10", "Mo 0.00 7.45 27.36", "Mo 2.23 -7.14 27.59", "Mo 2.23 -4.35 27.75", "Mo 2.23 -1.59 27.80", "Mo 2.23 1.14 27.93", "Mo 2.23 3.74 28.21", "Mo 2.23 6.36 28.43", "Mo 2.23 9.11 28.60", "Mo 0.00 -5.37 28.74", "Mo 0.00 -2.51 28.83"]}, "run_times": ["search for the boundary's low forms, on the learned potential NEP89 (in LAMMPS) and the learned potential PET-MAD, 2 runs: 511 to 516 s each on 16 vCPUs (AMD EPYC).", "r²SCAN relaxation of the bulk, in our DFT code (1 atoms): 12 s on 16 vCPUs (AMD EPYC).", "r²SCAN relaxation of one form of the boundary, with single points of it and of the perfect crystal, in our DFT code, 4 runs (140 to 163 atoms): 630 to 933 s each on 32 vCPUs (AMD EPYC, Intel Xeon).", "r²SCAN single points of the bicrystal and the perfect crystal, in our DFT code (140 atoms): 10,329 s on 32 vCPUs (Intel Xeon).", "search for the weakest cut, on the learned potential PET-MAD (140 atoms): 122 s on 16 vCPUs (AMD EPYC).", "r²SCAN relaxation and single point of the cleaved cell, in our DFT code, 2 runs (140 atoms): 6,649 to 9,096 s each on 32 vCPUs (Intel Xeon).", "PBEsol relaxation of the bulk, in our DFT code (1 atoms): 13 s on 16 vCPUs (AMD EPYC).", "PBEsol single points of the bicrystal and the perfect crystal, in our DFT code (140 atoms): 3,643 s on 32 vCPUs (AMD EPYC 9755).", "PBEsol single point of the cleaved cell, in our DFT code (140 atoms): 1,981 s on 32 vCPUs (AMD EPYC 9755).", "RPBE relaxation of the bulk, in our DFT code (1 atoms): 13 s on 16 vCPUs (AMD EPYC).", "RPBE single points of the bicrystal and the perfect crystal, in our DFT code (140 atoms): 4,064 s on 32 vCPUs (Intel Xeon).", "RPBE single point of the cleaved cell, in our DFT code (140 atoms): 1,209 s on 32 vCPUs (Intel Xeon).", "r²SCAN single points of the bicrystal and the perfect crystal, in our DFT code, in which at least one calculation stopped for want of memory, 2 runs: 2,306 to 3,101 s each on 32 vCPUs (AMD EPYC 9755, Intel Xeon).", "r²SCAN single points of the bicrystal and the perfect crystal, in our DFT code, 2 runs (158 to 163 atoms): 159 to 231 s each on one H100.", "search for the perfect crystal's weakest flat cut, on the learned potential PET-MAD (7 atoms): 42 s on 8 vCPUs (AMD EPYC).", "r²SCAN relaxation and single point of the cleaved cell, in our DFT code (7 atoms): 79 s on 8 vCPUs (AMD EPYC).", "r²SCAN relaxation and single point of the cleaved cell, in our DFT code (70 atoms): 1,804 s on 16 vCPUs (Intel Xeon)."]}